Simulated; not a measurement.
{"formula": "V4Mn3Rh", "space_group": "P4/mmm", "property": "magnetocrystalline anisotropy and orbital moments", "method": {"name": "r²SCAN with spin–orbit coupling, in the projected form, by second variation, summed by tetrahedra, without the spins' canting", "program": "dft", "known_error": "On 20 ferromagnetic metals in our tests, given their measured structures and orders, it had the measured easy direction for 16 and the anisotropy constant within a factor of two for 10, but another order can reverse its sign. r²SCAN has no unique form for spins that can tilt. On 60 random magnets with small cells, in the DFT code but with smearing, older PAW data and coarser k-meshes, the spin–orbit part in its multicollinear form, which we trust less, differed from the projected form's by a median of 21%, and had the other sign for 6."}, "notes": ["The anisotropy is for 0 K, and includes the dipolar energy. We haven't tested the orbital moments against measurements.", "The remaining notes are on the crystal's structure and ground state.", "r²SCAN can give a metal moments that are too large, or that the real one lacks, and can choose the wrong order.", "r²SCAN's large moments on V made several metals' volumes over 5% too large in our tests."], "values": {"anisotropy_constant_MJ_per_m3": 0.11, "anisotropy_energy_meV_per_magnetic_atom": 0.011, "easy_axis": "c", "direction_is_clear_of_the_k_point_error": true, "orbital_moments_μB": {"spins along c": {"V": -0.017, "Mn1": 0.011, "Mn2": 0.012, "Mn3": 0.008, "Rh": 0.032}, "spins along a": {"V": -0.02, "Mn1": 0.01, "Mn2": 0.008, "Mn3": 0.011, "Rh": 0.039}}}, "structure": {"cell": {"a": 4.238, "c": 6.044}, "sites": [["V", "4i", 0, 0.5, 0.2465], ["Mn", "1a", 0, 0, 0], ["Mn", "1b", 0, 0, 0.5], ["Mn", "1c", 0.5, 0.5, 0], ["Rh", "1d", 0.5, 0.5, 0.5]], "relaxed_in": "r²SCAN", "starting_structure": "a calculated one from the Alexandria database"}, "ground_state": {"method": "r²SCAN", "program": "dft", "energy_above_hull_meV_per_atom": 57, "magnetic_order": "ferrimagnetic"}, "notes_on_the_results": {"notes": ["In the calculated order, spins are opposed in all of the Mn1–V pairs at 2.59 Å and in all of the Mn3–V pairs at 2.59 Å. An element's sites are numbered as they come in the structure. The real crystal's pattern can be another.", "Spin–orbit coupling is added to the collinear state by second variation. In r²SCAN the spin moments within atomic spheres are V 1.92, Mn1 −2.88, Mn2 −2.95, Mn3 −2.87, Rh −0.18 μB. The magnetic atoms are taken to be those of V, Mn1, Mn2 and Mn3.", "The easy axis is c. Spins at right angles to it, along a, cost 0.0106 meV per magnetic atom more, so K = 0.109 MJ/m³, to within about 0.029 from the k-points and how they are summed.", "In meV per magnetic atom, the energy along a less that along c is made of +0.0107 from spin–orbit coupling in second variation with smearing, +0.0024 from removing the smearing and −0.0025 from the dipolar fields between the atoms (without a sample's shape). Half the change in each element's spin–orbit energy is V −0.0074, Mn +0.0032, Rh +0.0148. That splits what two elements cause together equally between them, and would add up to the first part if second order were exact.", "Orbital moments are means over a site's atoms, projected on orthogonalised (Löwdin) atomic orbitals, in second variation, and positive where parallel to the atom's spin.", "The dipolar part is summed over the spin density of the run without spin–orbit coupling. It leaves out each atom's field on itself, taking an atom to be all the points that lie nearest to it. With touching spheres as the atoms, it would be −0.0028 meV per magnetic atom, in place of −0.0025.", "In its projected form, r²SCAN sees the spin density only along the direction that is being tested, so a tilt of the spins away from that direction has no exchange field. Symmetry lets the spins cant when they lie along some of these directions. The projected form leaves out the energy of that canting, which can exceed the whole anisotropy, and reverse its sign.", "The finest k-mesh has 3,456 points. The directions' energies are summed on it by tetrahedra, which have no smearing but converge more slowly with the k-mesh. The density, the spin and orbital moments and the elements' shares have a Gaussian smearing of 0.1 eV. The PAW data and the cutoff, of 528 eV, are the defaults of the DFT code."]}, "run_times": {"this_property": ["r²SCAN single point (8 atoms, 432 k-points, spin-polarised): 15 s on 4 vCPUs (Intel Xeon).", "NumPy and SciPy, dipolar sum over the spin density: 2 s on 4 vCPUs (Intel Xeon).", "r²SCAN single point with force-theorem magnetic anisotropy, continued from the converged state (8 atoms, 432 k-points, 3,456-point k-mesh for the non-self-consistent bands, spin-polarised): 2.4 min on 4 vCPUs (Intel Xeon).", "Together these used 11 vCPU-minutes."]}}